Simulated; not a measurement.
{"formula": "Zr2PdAs2", "space_group": "P6_3/mmc", "property": "orbital make-up of the electronic states", "method": {"name": "r²SCAN, with Löwdin's projections of the states", "program": "our DFT code", "known_error": "In our tests on 61 crystals, our DFT code and VASP agreed within 0.05 eV on a centre and 1 point on a share nine times in ten, but another choice of orbitals often changes a share by 10 to 60% of itself, and typically moves a centre by 0.1 eV, or by 0.3 for an early metal's d and 0.7 for a metal's p."}, "notes": ["Our DFT code projects the states on free atoms' orbitals, made orthogonal by Löwdin's method, and our own script averages over energy, so counts and shares are approximate.", "A shell's centre is the mean energy of the middle 80% of its filled states, over all its element's atoms, and its marks are the means around their 10% and 90% points. Its count includes its share of the bonds, so a formally empty shell has one too.", "Energies are from the Fermi level, and states are counted down to −12 eV, or −17 for Zr 4d, As 4s and As 4p. A shell may have gaps between its marks, so its centre is a mean and needn't be a level. Weight in a distant band can pull a mark far out, and the centre too.", "Densities of states are of both spins, and are converged to about 5%, except beside narrow peaks and in dips. Those at the Fermi level are averaged over about 0.1 eV, so beside a steep edge they take in its tail.", "The rest of the states lies in shells that aren't named, such as most elements' outer s, or in no orbital, as between the atoms. Most metals' empty p shells aren't projected on, so their neighbours' counts and shares take in part of that weight."], "structure": {"cell": {"a": 4.089, "c": 13.042}, "sites": [["Zr", "4f", "1/3", "2/3", 0.6072], ["Pd", "2b", 0, 0, 0.25], ["As", "2a", 0, 0, 0], ["As", "2c", "1/3", "2/3", 0.25]], "relaxed_in": "r²SCAN", "starting_structure": "a calculated one from the Alexandria database"}, "values": {"filled_shells": {"Zr 4d": {"electrons_per_atom": 3.1, "centre_eV": -2.89, "lower_mark_eV": -7.5, "upper_mark_eV": -0.7}, "Pd 4d": {"electrons_per_atom": 9.1, "centre_eV": -4.4, "lower_mark_eV": -6.3, "upper_mark_eV": -2.1}, "As 4s": {"electrons_per_atom": 1.5, "centre_eV": -12.3, "lower_mark_eV": -13.0, "upper_mark_eV": -9.5}, "As 4p": {"electrons_per_atom": 3.8, "centre_eV": -4.29, "lower_mark_eV": -6.5, "upper_mark_eV": -1.8}}, "states_at_the_fermi_level_per_eV_per_atom": 0.15, "mean_states_per_eV_per_atom_in_ranges_from_the_fermi_level": {"−1.5 to 0 eV": 0.34, "−0.3 to 0 eV": 0.17, "0 to 0.3 eV": 0.19, "0 to 1.5 eV": 0.7}, "shares_at_the_fermi_level_percent": {"Zr 4d": 77, "As 4p": 8, "Pd 4d": 6, "As 4s": 3, "the rest": 7}, "states_at_the_fermi_level_per_eV_per_atom_of_its_element": {"Zr 4d": 0.28, "Pd 4d": 0.042, "As 4s": 0.01, "As 4p": 0.028}}, "ground_state": {"method": "r²SCAN", "program": "our DFT code", "energy_above_hull_meV_per_atom": 78, "magnetic_order": "none"}, "notes_on_the_results": {"notes": ["Within 1.5 eV of the Fermi level the density of states, per eV and atom and averaged over about 0.1 eV, is highest (1.26) at the upper end of that range. Within 1.5 eV of the Fermi level it is lowest (0.13) at +0.05 eV."]}, "run_times": {"this_property": ["Our DFT code, r²SCAN single point with density of states (10 atoms, 300 k-points, 1,805-point k-mesh for the density of states): 13 s on 16 vCPUs (AMD EPYC)."]}}